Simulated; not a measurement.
{"formula": "Ta2Se", "space_group": "P4/nmm", "property": "plasma frequency and Fermi velocity", "method": {"name": "r²SCAN+rVV10", "program": "The DFT code and BoltzTraP2 26.3.1", "known_error": "In our tests on 28 metals, its plasma frequencies missed the measured ones by 13% in the median and were mostly too high, most of all in the magnets Fe and FeSn, at 1.7 and 2.6 times the measured."}, "notes": ["BoltzTraP2 interpolated the bands from 2800 irreducible k-points. The sums over the Fermi surface are at 300 K, without spin–orbit coupling. The plasma frequency is Drude's, unscreened. All electrons are taken to have one mean free path λ, which isn't calculated. Correlations that make electrons heavier are left out."], "caution": "The crystal's structure or ground state is in some doubt; see the notes after the results.", "values": {"plasma_frequency_eV": 2.85, "rms_fermi_velocity_1e5_m_per_s": 3.0, "resistivity_times_mean_free_path_1e-16_ohm_m2": 20.7, "lowest_plasma_frequency_eV": 2.18, "highest_plasma_frequency_eV": 3.13, "resistivity_times_mean_free_path_along_best_axis_1e-16_ohm_m2": 17.8, "resistivity_times_mean_free_path_along_worst_axis_1e-16_ohm_m2": 30.7}, "structure": {"origin_choice": 2, "cell": {"a": 3.367, "c": 9.984}, "sites": [["Ta", "2c", 0.25, 0.25, 0.0763], ["Ta", "2c", 0.25, 0.25, 0.7605], ["Se", "2c", 0.25, 0.25, 0.3605]], "relaxed_in": "r²SCAN+rVV10", "starting_structure": "a measured one from the Crystallography Open Database"}, "ground_state": {"method": "r²SCAN+rVV10", "program": "dft", "energy_above_hull_meV_per_atom": 0, "magnetic_order": "none"}, "notes_on_the_results": {"notes": ["The plasma frequency is 3.13 eV in the ab plane and 2.18 along c, with a root mean square of 2.85.", "The resistivity times λ is 17.8 × 10⁻¹⁶ Ω m² in the ab plane and 30.7 along c, with a harmonic mean of 20.7.", "The remaining notes are on the crystal's structure and ground state.", "Learned potentials relaxed some other structures of this formula and put them higher, and DFT didn't calculate them, so one may still be lower."]}, "run_times": {"this_property": ["r²SCAN+rVV10 single point with band energies, 2 runs (6 atoms, 384 k-points): 12 s (bands at 72 k-points) and 36 s (bands at 180 k-points) on 4 vCPUs.", "r²SCAN+rVV10 single point with band energies, 8 runs (6 atoms, 384 k-points): from 5 s (bands at 320 k-points) to 26 s (bands at 1,400 k-points) on 16 vCPUs, summing to 1.8 min.", "BoltzTraP2, band interpolation and Boltzmann transport, 5 runs (6 atoms): from 5 s (6 bands, 72 irreducible k-points) to 90 s (6 bands, 2,800 irreducible k-points) on 4 vCPUs (AMD EPYC), summing to 2.0 min.", "Together these used 40 vCPU-minutes."]}}